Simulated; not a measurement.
{"material": "amorphous SiO₂/largely crystalline HfO₂ with an oxide layer of 50% Ca and 50% Sn", "family": "dipole layers between amorphous silica and largely crystalline hafnia", "design": {"dopant": "Sn", "codopant": "Ca", "share": 50}, "added_cations_1e14_per_cm2": {"Ca": 3.63, "Sn": 3.63}, "method": "Learned potentials made this structure. NEP89 quenched the two films, and PET-MAD relaxed them, and then, with every mass set to 25 u, melted the middle of the stack at 5000 K, held it at 3200 K for 4.5 ps, cooled it to 1400 K in 9 ps and then to 100 K, and relaxed it. r²SCAN at 500 eV (PAW, Γ point, dipole correction) then relaxed it for up to 12 steps, towards 0.12 eV/Å. Atoms tagged 0 stayed where the potentials put them, and those tagged 2 moved as one body. The undoped stacks' and crystalline oxides' values were calculated beforehand in the DFT code, with the same PAW files. A threshold shift is the vacuum step of a blank, which is the same stack with a layer of HfO₂, less this stack's.", "check_against_measurements": "This method missed its check: for six elements, differences between mean shifts were 0.32 V off, where 0.25 was allowed and predicting no change gives 0.44. That supports a large change's direction, and not its size. The other quantities are unchecked. No measured shift was compared for Ca. No measured shift was compared for Sn.", "limits": "There is no silicon channel, gate metal or fixed charge, and the layer was put at the interface by hand. The potentials have no explicit long-range electrostatics. PET-MAD's energies favour large dipoles more than r²SCAN's do, so it probably exaggerates differences between layers. The slab's free faces can set its gap. The melt's height is fixed by an assumed volume for each oxide, which the added thickness mostly repeats.", "note": "This is one small glass. Its step scatters from glass to glass by 0.6 to 1.2 V, depending on the layer, so only the mean of many is a prediction. A state's shares are as the DFT code divides it among the atoms, and another division would give other shares.", "zero_of_the_shifts": "The blank only adds HfO₂ to HfO₂, which should shift nothing, yet its vacuum step lies 0.26 ± 0.05 V from that of the stack with no layer, for an unknown cause. So the zero of these shifts is unsure by about that much, and those from the blank were mostly more negative than the measured ones.", "threshold_shift_of_all_cells_V": {"mean": -0.522, "standard_error": 0.074, "cells": 123, "mean_from_the_stack_with_no_layer": -0.273}, "r2SCAN": {"vacuum_step_hafnia_less_silica_eV": -0.43, "slab_gap_eV": 2.796, "highest_filled_state_shares": {"O": 0.95, "Si": 0.0, "Hf": 0.05, "Ca": 0.0, "Sn": 0.0}, "lowest_empty_state_shares": {"O": 0.59, "Si": 0.04, "Hf": 0.03, "Ca": 0.01, "Sn": 0.32}, "threshold_shift_V": -0.672, "largest_force_left_eV_per_angstrom": 0.089, "dopants": {"Ca": {"effective_coordination_number": 5.36, "oxygen_bond_angstrom": 2.423, "share_of_its_oxygens_on_Si": 0.57, "share_of_its_oxygens_on_Hf": 0.67}, "Sn": {"effective_coordination_number": 5.1, "oxygen_bond_angstrom": 2.04, "share_of_its_oxygens_on_Si": 0.44, "share_of_its_oxygens_on_Hf": 0.5}}, "Si_O_Si_bridges": 40, "oxygens_on_one_Si": 16, "O_O_bonds": 0}, "structure_from_the_learned_potentials": {"cell_angstrom": [10.5, 10.5, 29.0], "elements": "O Si O Si O O Si Si O Si O Si O O O O Si O O O O Si Si O O O Si O O O O O Si O O O O Si O O O O Si O O Si Si Si O O O Si O O Si O O O O O O Si Si O O O O O Si Si Si Si O O O O O Hf O Hf O Hf O O O O Hf O O O Hf O O O Hf Hf O O O O O Hf O O O Hf O O O O O Hf Hf Hf Hf Hf Hf O O Hf O O O O Hf Hf O Hf O O Hf O Hf O O O O Hf Hf Hf O O O O Ca Ca O Ca Ca O O O O Sn O O Sn O O Sn O Sn O O", "tags": "11000111100000111010100001100110101010001001010000001100100111111111110012121112111122121221121111122122122212211212212221221212222211112212121111111111111111111111", "positions_angstrom": [[5.839, 4.322, 15.486], [5.737, 1.445, 13.332], [5.775, 4.204, 5.59], [0.482, 7.724, 6.234], [7.397, 4.171, 7.6], [2.829, 3.624, 9.964], [5.849, 0.765, 10.21], [1.083, 9.412, 12.191], [6.96, 0.702, 14.114], [7.151, 4.893, 6.154], [1.87, 5.605, 8.469], [2.647, 4.184, 8.48], [4.549, 8.046, 6.492], [10.038, 4.964, 7.465], [6.521, 2.122, 9.584], [7.372, 5.318, 10.385], [6.45, 6.572, 9.887], [0.224, 9.252, 5.689], [7.639, 7.684, 9.736], [6.677, 8.81, 7.604], [4.506, 10.483, 9.701], [1.114, 0.074, 6.142], [10.056, 5.0, 5.834], [2.691, 8.866, 8.395], [0.391, 0.531, 7.51], [1.451, 7.996, 12.9], [2.291, 2.239, 10.596], [0.072, 7.45, 7.809], [1.223, 1.496, 5.361], [10.047, 5.853, 9.942], [9.062, 3.44, 10.114], [8.544, 4.627, 5.33], [2.902, 10.045, 9.593], [0.797, 4.043, 5.354], [0.817, 2.549, 11.209], [3.434, 2.932, 5.645], [7.012, 10.127, 10.046], [5.918, 7.465, 7.123], [4.088, 4.281, 7.744], [10.306, 6.548, 5.352], [2.15, 9.506, 10.932], [8.363, 1.619, 7.695], [0.286, 5.98, 8.49], [9.055, 1.871, 12.29], [2.669, 10.062, 6.195], [8.729, 4.896, 16.409], [9.507, 0.617, 8.318], [7.537, 9.067, 8.95], [5.611, 6.534, 8.415], [2.092, 7.518, 6.182], [8.942, 9.605, 8.422], [4.738, 3.371, 6.548], [3.529, 3.107, 16.95], [9.759, 0.974, 9.868], [7.131, 2.637, 8.085], [1.788, 3.089, 7.607], [9.3, 4.848, 12.363], [5.706, 2.26, 7.318], [6.842, 6.506, 6.186], [7.228, 7.762, 12.991], [10.007, 9.304, 12.002], [9.777, 2.21, 10.866], [5.755, 7.161, 12.731], [5.457, 7.027, 11.092], [3.217, 1.927, 11.867], [4.574, 8.012, 13.521], [1.379, 0.166, 13.322], [2.268, 1.058, 9.473], [5.175, 4.258, 14.029], [8.934, 4.939, 10.762], [1.808, 2.898, 5.97], [3.081, 8.616, 6.83], [5.874, 3.041, 13.197], [2.04, 8.97, 23.666], [9.217, 5.165, 19.888], [5.54, 8.968, 23.662], [6.901, 9.151, 16.159], [10.172, 0.829, 19.04], [8.709, 2.082, 19.258], [3.791, 2.571, 23.228], [3.738, 0.218, 17.884], [2.386, 1.596, 17.572], [1.733, 10.174, 19.901], [8.547, 6.47, 15.953], [3.793, 4.04, 21.838], [7.292, 4.039, 21.847], [5.495, 3.5, 17.294], [2.049, 6.528, 23.611], [1.053, 2.567, 18.823], [0.29, 4.043, 21.85], [7.289, 2.566, 23.233], [10.209, 7.763, 18.327], [5.544, 10.343, 19.961], [9.039, 6.526, 23.618], [3.655, 6.145, 19.203], [0.519, 4.52, 18.925], [2.399, 7.778, 19.746], [9.413, 9.846, 20.066], [2.077, 5.367, 17.716], [2.044, 3.719, 23.658], [7.294, 1.314, 21.647], [0.528, 8.317, 19.985], [3.798, 6.569, 21.652], [0.282, 1.317, 21.652], [5.522, 5.629, 13.276], [5.543, 5.158, 22.135], [0.288, 9.289, 21.853], [7.293, 6.567, 21.656], [7.374, 7.253, 18.316], [3.789, 9.289, 21.846], [9.038, 3.718, 23.666], [8.7, 8.258, 17.114], [2.738, 7.574, 14.352], [3.791, 7.82, 23.239], [2.269, 4.88, 15.77], [0.29, 7.822, 23.246], [9.04, 5.159, 22.142], [8.697, 10.362, 17.688], [5.541, 1.275, 23.598], [7.29, 7.819, 23.242], [3.789, 1.314, 21.647], [6.521, 1.518, 17.101], [7.292, 9.286, 21.848], [5.542, 6.525, 23.612], [6.879, 1.32, 19.277], [0.288, 2.571, 23.236], [5.86, 2.916, 19.217], [5.541, 10.402, 22.129], [0.292, 6.57, 21.661], [9.038, 8.97, 23.67], [2.038, 10.406, 22.135], [5.538, 3.717, 23.659], [3.764, 9.417, 19.419], [4.931, 5.304, 17.826], [3.689, 6.221, 15.542], [10.179, 4.582, 17.068], [2.038, 1.279, 23.603], [9.038, 10.406, 22.136], [7.293, 5.63, 19.327], [2.043, 5.159, 22.136], [8.536, 3.97, 15.087], [9.036, 1.276, 23.609], [0.754, 0.316, 17.375], [5.463, 5.557, 20.123], [7.952, 9.865, 12.317], [4.625, 10.008, 15.872], [4.397, 1.04, 14.155], [5.818, 6.748, 16.4], [9.686, 7.069, 13.723], [2.122, 1.33, 15.581], [3.566, 3.865, 14.198], [4.422, 7.917, 18.326], [2.037, 5.132, 20.086], [2.607, 2.016, 13.74], [5.864, 0.829, 11.834], [1.208, 6.196, 14.8], [7.844, 0.485, 15.945], [1.064, 3.329, 14.177], [9.562, 1.247, 15.068], [9.644, 3.056, 13.789], [9.77, 8.927, 15.387], [0.704, 10.326, 15.357], [7.55, 4.561, 17.538], [2.436, 9.115, 15.493]]}, "structure_after_r2SCAN": {"cell_angstrom": [10.5, 10.5, 29.0], "elements": "O Si O Si O O Si Si O Si O Si O O O O Si O O O O Si Si O O O Si O O O O O Si O O O O Si O O O O Si O O Si Si Si O O O Si O O Si O O O O O O Si Si O O O O O Si Si Si Si O O O O O Hf O Hf O Hf O O O O Hf O O O Hf O O O Hf Hf O O O O O Hf O O O Hf O O O O O Hf Hf Hf Hf Hf Hf O O Hf O O O O Hf Hf O Hf O O Hf O Hf O O O O Hf Hf Hf O O O O Ca Ca O Ca Ca O O O O Sn O O Sn O O Sn O Sn O O", "tags": "11000111100000111010100001100110101010001001010000001100100111111111110012121112111122121221121111122122122212211212212221221212222211112212121111111111111111111111", "positions_angstrom": [[6.017, 4.199, 15.386], [5.88, 1.369, 13.269], [5.775, 4.204, 5.59], [0.482, 7.724, 6.234], [7.397, 4.171, 7.6], [2.857, 3.613, 9.953], [5.859, 0.77, 10.172], [1.142, 9.348, 12.106], [7.087, 0.553, 13.991], [7.151, 4.893, 6.154], [1.87, 5.605, 8.469], [2.647, 4.184, 8.48], [4.549, 8.046, 6.492], [10.038, 4.964, 7.465], [6.529, 2.141, 9.579], [7.395, 5.31, 10.356], [6.464, 6.557, 9.876], [0.224, 9.252, 5.689], [7.637, 7.689, 9.737], [6.677, 8.81, 7.604], [4.531, 10.502, 9.62], [1.114, 0.074, 6.142], [10.056, 5.0, 5.834], [2.691, 8.866, 8.395], [0.391, 0.531, 7.51], [1.492, 7.919, 12.794], [2.311, 2.218, 10.555], [0.072, 7.45, 7.809], [1.223, 1.496, 5.361], [10.05, 5.871, 9.93], [9.091, 3.447, 10.068], [8.544, 4.627, 5.33], [2.933, 10.052, 9.558], [0.797, 4.043, 5.354], [0.845, 2.546, 11.162], [3.434, 2.932, 5.645], [7.025, 10.147, 10.002], [5.918, 7.465, 7.123], [4.088, 4.281, 7.744], [10.306, 6.548, 5.352], [2.246, 9.478, 10.897], [8.363, 1.619, 7.695], [0.286, 5.98, 8.49], [9.093, 1.861, 12.248], [2.669, 10.062, 6.195], [8.92, 4.739, 16.301], [9.507, 0.617, 8.318], [7.537, 9.067, 8.95], [5.611, 6.534, 8.415], [2.092, 7.518, 6.182], [8.942, 9.605, 8.422], [4.738, 3.371, 6.548], [3.811, 2.762, 16.81], [9.764, 0.975, 9.854], [7.131, 2.637, 8.085], [1.788, 3.089, 7.607], [9.361, 4.841, 12.317], [5.706, 2.26, 7.318], [6.842, 6.506, 6.186], [7.33, 7.674, 12.889], [10.079, 9.271, 11.846], [9.801, 2.222, 10.833], [5.847, 7.093, 12.694], [5.464, 7.003, 11.071], [3.262, 1.837, 11.781], [4.708, 7.968, 13.514], [1.455, 0.086, 13.227], [2.268, 1.046, 9.423], [5.332, 4.16, 13.95], [8.956, 4.935, 10.747], [1.808, 2.898, 5.97], [3.081, 8.616, 6.83], [6.039, 2.954, 13.104], [2.413, 8.614, 23.416], [9.585, 4.934, 19.689], [5.913, 8.612, 23.412], [7.098, 8.955, 15.975], [10.484, 0.668, 18.927], [9.02, 1.902, 19.115], [4.164, 2.215, 22.978], [4.045, -0.127, 17.597], [2.688, 1.289, 17.434], [2.117, 9.91, 19.652], [8.78, 6.316, 15.841], [4.166, 3.684, 21.587], [7.665, 3.683, 21.596], [5.725, 3.251, 17.183], [2.422, 6.171, 23.361], [1.365, 2.311, 18.644], [0.663, 3.687, 21.6], [7.662, 2.21, 22.983], [10.487, 7.559, 18.06], [5.912, 10.019, 19.711], [9.412, 6.17, 23.368], [3.967, 5.86, 19.067], [0.822, 4.253, 18.722], [2.726, 7.499, 19.511], [9.773, 9.578, 19.84], [2.228, 5.179, 17.523], [2.417, 3.363, 23.408], [7.667, 0.958, 21.397], [0.876, 8.08, 19.691], [4.171, 6.212, 21.402], [0.656, 0.961, 21.402], [5.626, 5.549, 13.197], [5.916, 4.802, 21.884], [0.661, 8.933, 21.602], [7.666, 6.211, 21.406], [7.625, 7.156, 18.205], [4.162, 8.932, 21.596], [9.411, 3.362, 23.416], [8.899, 8.106, 16.981], [2.808, 7.435, 14.219], [4.164, 7.464, 22.989], [2.38, 4.74, 15.594], [0.663, 7.466, 22.996], [9.413, 4.802, 21.892], [8.816, 10.21, 17.597], [5.914, 0.918, 23.348], [7.663, 7.463, 22.992], [4.162, 0.958, 21.396], [6.793, 1.367, 16.871], [7.665, 8.93, 21.598], [5.915, 6.168, 23.362], [7.226, 1.011, 19.017], [0.662, 2.214, 22.986], [6.096, 2.536, 19.04], [5.914, 10.046, 21.879], [0.665, 6.213, 21.41], [9.411, 8.614, 23.42], [2.412, 10.05, 21.885], [5.911, 3.36, 23.409], [4.136, 9.132, 19.158], [4.968, 5.004, 17.605], [3.794, 6.088, 15.359], [10.378, 4.331, 16.886], [2.411, 0.922, 23.353], [9.412, 10.05, 21.886], [7.688, 5.554, 19.245], [2.416, 4.803, 21.886], [8.632, 3.828, 14.988], [9.409, 0.92, 23.359], [0.958, 0.074, 17.24], [5.848, 5.213, 19.85], [8.024, 9.757, 12.209], [4.897, 9.713, 15.539], [4.537, 0.956, 14.076], [5.963, 6.497, 16.331], [9.789, 6.928, 13.604], [2.224, 1.219, 15.469], [3.726, 3.738, 14.084], [4.779, 7.608, 18.121], [2.409, 4.757, 19.853], [2.756, 1.911, 13.672], [5.89, 0.753, 11.779], [1.305, 6.063, 14.648], [8.057, 0.262, 15.776], [1.216, 3.239, 14.066], [9.734, 1.136, 14.969], [9.798, 2.907, 13.777], [9.85, 8.88, 15.206], [0.852, 10.198, 15.232], [7.742, 4.476, 17.442], [2.541, 8.973, 15.341]]}, "run_times": ["melt and quench of 2 cells with the learned potential PET-MAD, 64 runs (164 atoms): 2,916 to 5,098 s each on 4 vCPUs (AMD EPYC, Intel Xeon).", "r²SCAN relaxation, 128 runs (164 atoms): 119 to 1,020 s each on 16 vCPUs (AMD EPYC, Intel Xeon).", "HSE06 single point, 2 runs (164 atoms): 821 to 843 s each on 16 vCPUs (Intel Xeon)."]}